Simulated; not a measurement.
{"formula": "Dy2O2Te", "space_group": "I4/mmm", "property": "orbital make-up of the electronic states", "method": {"name": "r²SCAN, with Löwdin's projections of the states", "program": "our DFT code", "known_error": "In our tests on 61 crystals, our DFT code and VASP agreed within 0.05 eV on a centre and 1 point on a share nine times in ten, but another choice of orbitals often changes a share by 10 to 60% of itself, and typically moves a centre by 0.1 eV, or by 0.3 for an early metal's d and 0.7 for a metal's p."}, "notes": ["Our DFT code projects the states on free atoms' orbitals, made orthogonal by Löwdin's method, and our own script averages over energy, so counts and shares are approximate.", "A shell's centre is the mean energy of the middle 80% of its filled states, over all its element's atoms, and its marks are the means around their 10% and 90% points. Its count includes its share of the bonds, so a formally empty shell has one too.", "What a shell has below the lowest energy that is counted, as in the 2s bands of N, O and F, is left out, so its count can be short.", "Energies are from the valence-band top, and states are counted down to −12 eV, or −17 for Te 5s. A shell may have gaps between its marks, so its centre is a mean and needn't be a level. Weight in a distant band can pull a mark far out, and the centre too.", "The shares of the highest filled and the lowest empty state are means over any states that are degenerate with them. Those within 0.3 eV can differ, since a flatter band nearby can outweigh that state.", "The rest of the states lies in shells that aren't named, such as most elements' outer s, or in no orbital, as between the atoms. Most metals' empty p shells aren't projected on, so their neighbours' counts and shares take in part of that weight.", "The d shell of Dy is wide enough to take in part of the neighbours' states, so its weight in the filled states can be too high.", "These states are calculated without spin–orbit coupling, which would split Te 5p.", "The remaining notes are on the crystal's structure and ground state.", "A real form can lie above another if it is made at high pressure or temperature. DFT can also misrank two forms, as r²SCAN puts rutile above anatase, and hcp Co above bcc.", "Dy is calculated as trivalent, with its 4f electrons held in the core, so their moment and levels are left out. Its PAW file is pslibrary's, regenerated with an added f projector that was set by agreement with VASP.", "The gap in r²SCAN is typically 20 to 30% too narrow, by our tests.", "The ground state's values with spin–orbit coupling are our DFT code's without it, plus the changes that VASP finds in r²SCAN, since our DFT code can't add it with our PAW files that hold 4f electrons in the core."], "caution": "The crystal's structure or ground state is in some doubt; see the notes after the results.", "values": {"filled_shells": {"Dy 5d": {"electrons_per_atom": 1.4, "centre_eV": -4.17, "lower_mark_eV": -6.9, "upper_mark_eV": -1.7}, "O 2p": {"electrons_per_atom": 4.9, "centre_eV": -4.15, "lower_mark_eV": -5.2, "upper_mark_eV": -2.7}, "Te 5s": {"electrons_per_atom": 1.7, "centre_eV": -10.6, "lower_mark_eV": -11.0, "upper_mark_eV": -9.1}, "Te 5p": {"electrons_per_atom": 4.7, "centre_eV": -2.04, "lower_mark_eV": -3.9, "upper_mark_eV": -0.6}}, "shares_within_0.3_eV_of_the_valence_band_top_percent": {"Te 5p": 83, "Dy 5d": 12, "O 2p": 4, "the rest": 1}, "shares_within_0.3_eV_of_the_conduction_band_bottom_percent": {"Dy 5d": 62, "O 2p": 4, "Te 5p": 1, "the rest": 34}, "shares_of_the_highest_filled_state_percent": {"Te 5p": 84, "Dy 5d": 10, "O 2p": 5, "the rest": 1}, "shares_of_the_lowest_empty_state_percent": {"Dy 5d": 57, "O 2p": 5, "the rest": 38}}, "structure": {"cell": {"a": 3.911, "c": 12.439}, "sites": [["Dy", "4e", 0, 0, 0.3372], ["O", "4d", 0, 0.5, 0.25], ["Te", "2a", 0, 0, 0]], "relaxed_in": "r²SCAN", "starting_structure": "a measured one from the Crystallography Open Database"}, "ground_state": {"method": "r²SCAN", "program": "our DFT code", "energy_above_hull_meV_per_atom": 8, "magnetic_order_without_4f_moments": "none"}, "notes_on_the_results": {"notes": ["The remaining notes are on the crystal's structure and ground state.", "The crystal lies 8 meV per atom above another structure of this formula, one from our own calculations in space group Pnma."]}, "run_times": {"this_property": ["Our DFT code, r²SCAN single point with density of states (5 atoms, 7×7×7 k-mesh, 15×15×15 k-mesh for the density of states): 19 s on 4 vCPUs (AMD EPYC)."]}}